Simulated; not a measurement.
{"formula": "YAg5Te4", "space_group": "Immm", "property": "electronic permittivity and Born charges", "method": {"name": "HSE06 perturbation theory, with the ions held, on the structure from r²SCAN+rVV10", "program": "dft", "known_error": "In our tests of HSE06 on 19 crystals without moments, the electronic permittivity was typically 2% from the measured one, and at worst 35% too low."}, "notes": ["The values leave out spin–orbit coupling.", "The remaining notes are on the crystal's structure and ground state.", "r²SCAN+rVV10 puts Cu's and Ag's filled d levels too high, so such a compound's gap is typically 0.6 to 1.1 eV too narrow, and can close."], "caution": "Some of these results are doubtful; see the notes after them.", "structure": {"cell": {"a": 4.428, "b": 8.355, "c": 14.779}, "sites": [["Ag", "2a", 0, 0, 0], ["Ag", "8l", 0, 0.2164, 0.3124], ["Y", "2d", 0.5, 0, 0.5], ["Te", "4h", 0, 0.2666, 0.5], ["Te", "4j", 0.5, 0, 0.2886]], "relaxed_in": "r²SCAN+rVV10", "starting_structure": "a calculated one from the Alexandria database"}, "values": {"electronic_permittivity": null, "refractive_index": null, "principal_refractive_indices": null, "birefringence": null, "reflectance_below_the_gap": null, "electronic_polarisability_Å3_per_formula_unit": null, "electronic_permittivity_tensor": null, "born_charges_e": null}, "ground_state": {"method": "r²SCAN+rVV10", "program": "dft", "energy_above_hull_meV_per_atom": 90, "magnetic_order": "none"}, "notes_on_the_results": {"notes": ["The numbers that follow are only as calculated, and are too unsure to count as results. The response to a field didn't converge with the k-points of our usual mesh, and no finer one was run.", "Electronic permittivity ε∞, with the ions held: 9.62 along a, 9.95 along b and 8.28 along c, with a mean of 9.29. Well below the gap and above the vibrations, the mean gives a refractive index of 3.047, and the birefringence is 0.277.", "Born charges in e, as means over directions: Ag1 +1.47 (principal values +0.28, +1.99 and +2.15), Ag2 +1.28 (principal values +1.00, +1.36 and +1.49), Y +4.01 (principal values +3.13, +4.35 and +4.54), Te1 −2.64 (principal values −3.20, −2.71 and −2.01), Te2 −2.66.", "Where the gap without exact exchange is narrow or closed, as it is here, HSE06's electronic permittivity can be far off.", "The structure's stability wasn't tested in HSE06. In r²SCAN+rVV10 a vibration at Γ is imaginary, at 23i cm⁻¹."]}, "run_times": {"this_property": ["HSE06 single point (10 atoms, 45 k-points): 24 s on 16 vCPUs (Intel Xeon).", "HSE06 DFPT permittivity and Born charges with their ground state (10 atoms, 45 k-points): 19 min on 32 vCPUs (Intel Xeon).", "Together these used 10 vCPU-hours."]}}